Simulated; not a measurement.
{"formula": "NpTi2O6", "space_group": "C2/m", "property": "relaxed structure and formation energy", "method": {"name": "r²SCAN+U (U = 1 eV on Np and 1.4 eV on Ti)", "program": "dft", "known_error": "On 18 oxides and halides of Np and Pu in our tests, each left out of the fit of its elements' energies, it missed measured formation enthalpies by 0.04 eV per atom on average, but, partly against estimated enthalpies, it put some halides 0.05 to 0.27 too low."}, "notes": ["A learned potential took the relaxation's first steps, and DFT finished it. No distortion of lower symmetry was looked for, except any that an order of spins or orbitals brings, so the crystal may be unstable against one.", "The values with spin–orbit coupling rest on a further run, with no atom moved and the spins started along c. All the others leave it out.", "The hull is built from a list of measured and predicted phases of these elements, in the same method. Most of those were relaxed by a learned potential and then loosely by DFT, which in a few left the potential's cell as it was.", "The energies of the metals with a U, and of O₂, F₂ and Cl₂, each have a shift that is fitted to measured formation enthalpies.", "A label such as O1 counts that element's sites, in the structure's order.", "The formation energy is relative to Np's fitted energy, Ti's fitted energy and O₂'s fitted energy.", "The moments on neptunium are the spins alone, without the orbital moment, which opposes the spin and is usually as large or larger. The real moments on neptunium, and their order, may be quite different, or they may vanish.", "Neptunium has no stable isotope, so this crystal is radioactive.", "The formation energy isn't corrected for spin–orbit coupling.", "In our tests on NpO₂ and PuO₂, the gap in r²SCAN+U was 0.9 to 1.4 eV too narrow (against the measured gaps in McCleskey et al., J. Appl. Phys. 113, 013515, 2013).", "r²SCAN+U can choose the wrong magnetic order, or give one to a crystal that really has none."], "caution": "Some of these results are doubtful; see the notes after them.", "structure": {"cell": {"a": 9.856, "b": 3.762, "c": 6.91, "beta": 118.96}, "sites": [["Np", "2a", 0, 0, 0], ["Ti", "4i", 0.1772, 0, 0.6109], ["O", "4i", 0.0224, 0, 0.692], ["O", "4i", 0.2782, 0, 0.403], ["O", "4i", 0.3484, 0, 0.897]], "relaxed_in": "r²SCAN+U (U = 1 eV on Np and 1.4 eV on Ti)", "before_relaxation": {"source": "a calculated one, made by putting other elements into a structure from the Materials Project or the Crystallography Open Database and relaxing it with the learned potential PET-OMat", "space_group": "C2/m", "cell": {"a": 9.933, "b": 3.77, "c": 6.956, "beta": 118.9}, "sites": [["Np", "2a", 0, 0, 0], ["Ti", "4i", 0.177, 0, 0.6121], ["O", "4i", 0.0238, 0, 0.6948], ["O", "4i", 0.2791, 0, 0.4033], ["O", "4i", 0.3506, 0, 0.8978]]}}, "values": {"formation_energy_eV_per_atom": -3.435, "energy_above_hull_meV_per_atom": 0, "band_gap_eV": 1.89, "gap_is_direct": false, "least_direct_gap_eV": 1.91, "density_g_per_cm3": 6.35, "volume_Å3_per_atom": 12.45, "magnetic_order": "ferromagnetic", "kind_of_order_is_decided_in_this_method": false, "net_moment_μB_per_formula_unit": 3.0, "band_gap_with_spin_orbit_eV": 1.86, "dimensions_of_bonding": 3, "is_polar": false, "nearest_neighbours_Å": {"Ti–O": 1.86, "Np–O": 2.24}, "neighbours": {"Np": "8 O (2 at 2.24, 4 at 2.29 and 2 at 2.81 Å)", "Ti": "6 O at 1.86 to 2.11 Å [TiO₆ octahedron, uneven bonds, angles 77 to 105°]", "O1": "2 Ti at 1.86 and 2.06 Å and 1 Np at 2.24 Å", "O2": "3 Ti (2 at 1.94 and 1 at 2.11 Å) and 1 Np at 2.81 Å", "O3": "1 Ti at 1.88 Å and 2 Np at 2.29 Å"}, "shortest_distances_of_other_pairs_Å": {"Ti–Ti": 3.06, "Np–Ti": 3.55, "Np–Np": 3.76}, "lowest_mixture_of_other_formulas": [{"formula": "TiO2", "space_group": "I4_1/amd", "share_of_atoms": 0.667, "formation_energy_eV_per_atom": -3.301, "structure_is_from": "the Materials Project"}, {"formula": "NpO2", "space_group": "Fm-3m", "share_of_atoms": 0.333, "formation_energy_eV_per_atom": -3.662, "structure_is_from": "the Materials Project"}], "energy_above_that_mixture_meV_per_atom": -13}, "notes_on_the_results": {"notes": ["The lowest orders that were compared lie within 1 meV per magnetic atom of each other, so in this method the crystal would order only below about 10 K, if at all, unless other pairs of spins couple more strongly.", "Through its 8 O, Np shares edges with 2 Np and 6 Ti, and corners with 2 Ti. Through its 6 O, Ti shares edges with 3 Np and 3 Ti, and corners with 1 Np and 2 Ti (Ti–O–Ti 151°).", "The TiO₂ in the mixture lies 8 meV per atom below its usual form, which is in space group P4_2/mnm (COD 9001681).", "Learned potentials relaxed some other structures of this formula and put them higher, and DFT didn't calculate them, so one may still be lower. The nearest is in space group P-31m, and is estimated to lie about 25 meV per atom higher.", "The relaxed crystal is itself among the listed phases, one built by analogy with a form of UTi₂O₆.", "The magnetic order is undecided, since the lowest states are too close to rank with confidence.", "The gap depends on the order: in r²SCAN+U and on the same k-points, another state, with opposed spins and no net moment, has a gap that is 0.07 eV wider.", "Occupations of the f and d shells' natural orbitals, out of 1 for each spin, with U = 1 eV on Np and 1.4 eV on Ti: Np, majority 0.99 × 3, 0.15, 0.13, 0.10, 0.02 and minority 0.12, 0.10, 0.07, 0.03 × 2, 0.02, 0.01; Ti, 0.30, 0.28, 0.18, 0.17, 0.15 in both spins. These 5f orbitals are found without spin–orbit coupling, which would mix them, so the real states are combinations of them.", "The electrons with a U may settle in several states, and this is the lowest that a search found in this cell.", "The band gap is indirect, from a point near k = (0, 0.51, 0.5) to a point near k = (0, 0.52, 0). Both edges of the gap belong to the majority spin. The least direct gap within one spin lies at the zone-boundary point k = (0.5, 0.5, 0). Here k is in the reciprocal axes of the conventional cell."]}, "run_times": {"relaxation_and_ground_state": ["r²SCAN+U single point, 15 runs: from 7 s (9 atoms, 60 k-points, spin-polarised, light settings) to 52 s (18 atoms, 36 k-points, spin-polarised, light settings) on 4 vCPUs, summing to 4.5 min.", "r²SCAN+U single point, 5 runs (spin-polarised): from 19 s (9 atoms, 400 k-points) to 4.2 min (36 atoms, 144 k-points) on 16 vCPUs, summing to 6.5 min.", "r²SCAN+U search for the lowest filling of the orbitals, 2 runs (9 atoms, 30 k-points, spin-polarised, light settings): 15 to 39 s each on 4 vCPUs.", "r²SCAN+U relaxation (9 atoms, 100 k-points, spin-polarised, 7 steps): 71 s on 16 vCPUs (Intel Xeon).", "r²SCAN+U single point with band energies, 3 runs (9 atoms, 576 k-points, spin-polarised): from 18 s (bands at 159 k-points) to 54 s (bands at 58 k-points) on 16 vCPUs, summing to 1.7 min.", "r²SCAN+U single point with band energies (9 atoms, 60 k-points, bands at 18 k-points, spin-polarised): 17 s on 4 vCPUs (Intel Xeon).", "r²SCAN+U+SOC single point with band energies (9 atoms, 60 k-points, bands at 18 k-points): 28 s on 16 vCPUs (AMD EPYC).", "Together these used 3.0 vCPU-hours."]}}